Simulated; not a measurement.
{"formula": "KY2CuS4", "space_group": "Cmcm", "property": "electronic permittivity and Born charges", "method": {"name": "HSE06 perturbation theory, with the ions held, on the structure from r²SCAN", "program": "dft", "known_error": "In our tests of HSE06 on 19 crystals without moments, the electronic permittivity was typically 2% from the measured one, and at worst 35% too low."}, "notes": ["The indices and the reflectance, at normal incidence, hold well below the gap and above the vibrations, and the polarisability is by Clausius and Mossotti's relation. A single permittivity is a mean over directions, and the single index and the reflectance follow from the mean electronic permittivity. The principal indices are listed lowest first, and the birefringence is their spread.", "Tensors have x along a and y in the plane of a and b, and a Born tensor is that of the atom at its site's listed position, with a row for each direction of the field. An element's sites are numbered in the structure's order.", "The structure's stability wasn't tested in HSE06.", "The remaining notes are on the crystal's structure and ground state.", "r²SCAN puts Cu's and Ag's filled d levels too high, so such a compound's gap is typically 0.6 to 1.1 eV too narrow, and can close."], "caution": "Some of these results are doubtful; see the notes after them.", "values": {"electronic_permittivity": 5.35, "refractive_index": 2.31, "principal_refractive_indices": [2.208, 2.343, 2.383], "birefringence": 0.175, "reflectance_below_the_gap": 0.157, "electronic_polarisability_Å3_per_formula_unit": 25.7, "electronic_permittivity_tensor": [[5.49, 0, 0], [0, 4.87, 0], [0, 0, 5.68]], "born_charges_e": [{"site": "K", "mean": 1.28, "tensor": [[1.12, 0, 0], [0, 1.51, 0], [0, 0, 1.2]]}, {"site": "Y", "mean": 3.85, "tensor": [[4.1, 0, 0], [0, 3.38, -0.02], [0, 0.28, 4.07]]}, {"site": "Cu", "mean": 0.37, "tensor": [[0.51, 0, 0], [0, 0.38, 0], [0, 0, 0.22]]}, {"site": "S1", "mean": -2.69, "tensor": [[-3.41, 0, 0], [0, -3.0, 0.92], [0, 0.8, -1.65]]}, {"site": "S2", "mean": -2.12, "tensor": [[-1.67, 0, 0], [0, -1.42, 0], [0, 0, -3.27]]}, {"site": "S3", "mean": -2.27, "tensor": [[-2.37, 0, 0], [0, -2.11, 0.38], [0, 0.49, -2.32]]}]}, "structure": {"cell": {"a": 3.951, "b": 13.459, "c": 13.687}, "sites": [["K", "4c", 0, 0.1089, 0.25], ["Y", "8f", 0, 0.3655, 0.0627], ["Cu", "4c", 0, 0.8371, 0.25], ["S", "4a", 0, 0, 0], ["S", "4c", 0, 0.4304, 0.25], ["S", "8f", 0, 0.2631, 0.6117]], "relaxed_in": "r²SCAN", "starting_structure": "a measured one from the Crystallography Open Database"}, "ground_state": {"method": "r²SCAN", "program": "dft", "energy_above_hull_meV_per_atom": 0, "magnetic_order": "none"}, "notes_on_the_results": {"notes": ["The DFT code puts the error of ε∞ from its k-points at 0.12, or 2.2% of its mean, which is within the 5% that we allow.", "Where the gap without exact exchange is narrow or closed, as it is here, HSE06's electronic permittivity can be far off."]}, "run_times": {"this_property": ["HSE06 single point (16 atoms, 24 k-points): 22 s on 16 vCPUs (AMD EPYC).", "HSE06 DFPT permittivity and Born charges with their ground state (16 atoms, 24 k-points, 96-point k-mesh for the field's response in a reduced basis, 6-point k-mesh for the exact exchange in that response): 52 min on 32 vCPUs (AMD EPYC).", "Together these used 28 vCPU-hours."]}}